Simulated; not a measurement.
{"formula": "ZnWO4", "space_group": "P2/c", "property": "the electronic and static permittivities, Born charges and optical vibrations at Γ", "method": {"name": "the dielectric response, starting from the crystal as relaxed in PBEsol", "program": "our DFT code", "run_in": "PBEsol", "as_run": ["Our DFT code calculated the response to a field and the vibrations at Γ by perturbation theory in PBEsol, for the relaxed crystal."], "by_quantity": ["birefringence: PBEsol, of the electrons alone, at long wavelengths; in size", "refractive index: PBEsol, of the electrons alone, at long wavelengths"], "in_general": "Perturbation theory gives the electronic permittivity and, except in most magnets, the Born charges. Where it can't take the ground state's functional, another stands in. Harmonic vibrations give the ions' part. Against measurements, r²SCAN's electronic permittivity was typically 5% off (HSE06's 2%), at worst 31% high or 66% low, and the top frequency 3%. Across 120 crystals, r²SCAN's static permittivity was typically 4% off below 20, and 21% above. Our DFT code gives the electrons' response and force constants. A repeat uses VASP. Our own scripts take slopes where runs give only forces or Berry phases, impose symmetry and sum rules, find the modes, and apply Gonze and Lee's formulas."}, "notes": ["Our DFT code calculated the response to a field and the vibrations at Γ by perturbation theory in PBEsol, for the relaxed crystal."], "structure": {"cell": {"a": 4.665, "b": 5.715, "c": 4.908, "beta": 90.59}, "sites": [["Zn", "2e", 0, 0.1779, 0.25], ["W", "2f", 0.5, 0.6814, 0.25], ["O", "4g", 0.2426, 0.1239, 0.597], ["O", "4g", 0.283, 0.3943, 0.0652]], "relaxed_in": "PBEsol", "starting_structure": "a measured one from the Crystallography Open Database"}, "values": {"electronic_permittivity": 5.43, "static_permittivity": 18.9, "refractive_index": 2.331, "birefringence": 0.166, "lowest_optical_vibration_at_Γ_in_cm⁻¹": 87, "highest_vibration_at_Γ_without_the_longitudinal_shift_in_cm⁻¹": 880, "highest_vibration_at_Γ_with_the_longitudinal_shift_in_cm⁻¹": 880}, "notes_on_the_results": {"notes": ["Electronic permittivity ε∞, with the ions held: 5.13 along b, and from 5.26 to 5.91 in the plane of a and c, with a mean of 5.43. Well below the gap and above the vibrations, the mean gives a refractive index of 2.331, and the birefringence is 0.166.", "Born charges in e, as means over directions: Zn +2.90 (principal values +2.64, +2.66 and +3.40), W +6.19 (principal values +5.11, +5.86 and +7.61), O1 −2.17 (principal values −4.14, −1.39 and −0.99), O2 −2.37 (principal values −3.89, −2.25 and −0.98).", "Static permittivity, with the ions free and the cell held: 15.4 along b, and from 18.6 to 22.8 in the plane of a and c, with a mean of 18.9. Of the 13.5 that the ions add to the mean, 2.84 comes from the vibration at 236 cm⁻¹ (kinetic energy 85% O and 14% W), 2.15 from that at 139 cm⁻¹ (50% Zn, 39% O and 11% W) and 1.68 from that at 256 cm⁻¹ (86% O and 10% Zn). The polar vibrations' mean frequency, weighted by what each adds and taken over inverse squares, is 206 cm⁻¹.", "Optical vibrations at Γ, without the longitudinal shift, run from 87 to 880 cm⁻¹, and number 33. The lowest one's kinetic energy is 77% W and 16% Zn, and the highest one's 97% O. With the field that a long polar wave brings, the polar vibrations reach 874 cm⁻¹ at most, so the highest frequency is still the 880 of one that isn't polar."]}, "run_times": {"this_calculation": ["Our DFT code, PBEsol DFPT Γ-point phonons, permittivity and Born charges with their ground state (12 atoms, 108 k-points, 144-point k-mesh for the field's response in a reduced basis): 1.8 min on 16 vCPUs (Intel Xeon)."]}}